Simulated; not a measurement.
{"material": "amorphous Si₅₄Ba₂₃Zr₂₃ oxynitride with 40% N", "family": "silicate glasses and oxynitrides", "design": {"base": "Si", "second": "Zr", "second_percent": 23, "third": "Ba", "third_percent": 23, "fourth": null, "fourth_percent": 0, "nitrogen": 40}, "nominal_atomic_percent": {"Ba": 9.29, "N": 23.84, "O": 35.76, "Si": 21.82, "Zr": 9.29}, "method": "One cell of this glass, which learned potentials quenched from the melt and DFT then relaxed. One cell's values scatter about the glass's. Springs kept the hot anions from pairing. So fast a quench leaves more disorder than a real glass has, and the composition may really crystallise or unmix. VASP then calculated the cells in r²SCAN+rVV10 at one k-point, without spin. A cell counts as relaxed if no force is over 0.15 eV/Å. A learned potential proposes how the ions follow a strain or a field, and directions in which it slides are pinned. That can leave one cell's modulus a fifth too high. The moduli are Voigt's averages, an upper bound. Neighbours are counted within 1.32 times the cation's usual distance to its three nearest anions, and their means are over the cations. The mean bond length averages each kind of bond's median. The formation energy is from the elements' crystals and molecules, whose runs had their own cutoff and k-meshes, with no correction. The electrons' responses are plain r²SCAN's. The spectrum is of independent electrons on a finer mesh, with the empty bands raised by HSE06's shift. Tauc's line is fitted where α is 30,000 to 200,000 per cm, and no gap is given where it ends well below the cells' lowest transitions. The index is at 633 nm, from ε∞ in a finite field, with that spectrum's dispersion.", "check_against_measurements": {"summary": "Against measurements on dense films and bulk glasses of oxides and oxynitrides, this method's mean error, and its root-mean-square error in a change, were: density 1% low and 5% (45 cases); Young's modulus 18% low and 21% (29 cases); index 1% high and 3% (34 cases); dielectric constant κ 3% low and 37% (76 cases); Tauc gap 13% low and 23% (31 cases, and 1 with no value). Over amorphous materials of all sorts, they were 1% high and 2% for 50 bond lengths, and 1% high and 13% for 53 coordination numbers. No formation energy or thermal conductivity was compared.", "properties": {"density": {"bar": "met", "least_change_taken_as_resolved": "12%"}, "Young's modulus": {"bar": "missed, with an error in a change of 21% (23% among films), against a bar of 11% and 64% for predicting no change", "least_change_taken_as_resolved": "26%"}, "refractive index": {"bar": "missed, with an error in a change of 4.1% among films, against a bar of 3.5% and 19% for predicting no change", "least_change_taken_as_resolved": "7%"}, "dielectric constant κ": {"bar": "missed, with an error in a change of 37% (45% among films), against a bar of 15% and 90% for predicting no change", "least_change_taken_as_resolved": "45%"}, "Tauc gap": {"bar": "missed, with an error in a change of 23%, against a bar of 9% and 39% for predicting no change", "least_change_taken_as_resolved": "26%"}, "mean bond length": {"bar": "missed, with an error in a change of 2.7% among films, against a bar of 2% and 22% for predicting no change", "least_change_taken_as_resolved": "4%"}, "mean coordination number": {"bar": "missed, with an error in a change of 13% (15% among films), against a bar of 10% and 69% for predicting no change", "least_change_taken_as_resolved": "17%"}}}, "atoms_in_the_cell": {"Ba": 10, "N": 24, "O": 36, "Si": 22, "Zr": 9}, "density_g_per_cm3": 4.235, "youngs_modulus_gpa": 95.761, "mean_coordination": 5.488, "mean_bond_length_angstrom": 2.256, "formation_energy_ev_per_atom": -2.452, "static_dielectric_constant": 13.348, "refractive_index": 1.95, "tauc_gap_ev": 3.773, "bulk_modulus_gpa": 76.638, "shear_modulus_gpa": 37.067, "electronic_dielectric_constant": 3.669, "hse06_gap_between_levels_at_gamma_ev": 3.744, "failures": [], "structure_from_the_learned_potential": {"cubic_cell_side_angstrom": 11.363, "positions_angstrom": {"Ba": [[8.336, 5.853, 0.157], [4.972, 0.113, 3.204], [6.222, 8.744, 9.744], [1.924, 2.994, 1.923], [2.616, 9.5, 10.798], [6.772, 1.008, 6.729], [9.564, 1.803, 3.708], [10.147, 6.288, 4.246], [0.892, 0.011, 7.965], [2.958, 6.772, 7.298]], "N": [[10.075, 4.092, 7.674], [7.997, 10.695, 8.559], [10.671, 10.754, 10.443], [3.881, 4.66, 8.793], [4.324, 2.392, 7.077], [5.201, 10.318, 6.271], [9.48, 8.393, 7.935], [7.299, 3.064, 1.634], [8.653, 10.503, 5.873], [5.798, 4.042, 10.77], [4.891, 1.641, 0.894], [9.871, 1.77, 0.335], [8.542, 6.202, 6.356], [7.397, 0.504, 0.182], [5.574, 1.582, 9.467], [10.374, 1.635, 8.639], [6.519, 3.828, 7.96], [0.98, 4.407, 9.052], [7.08, 8.441, 7.139], [0.471, 8.626, 2.908], [10.114, 10.817, 1.779], [4.745, 4.371, 1.799], [8.135, 2.829, 10.17], [2.585, 2.772, 4.749]], "O": [[1.093, 0.704, 0.84], [0.129, 6.495, 7.448], [3.93, 8.887, 8.343], [8.965, 2.278, 6.239], [2.814, 6.767, 10.499], [0.111, 10.807, 4.186], [3.571, 0.033, 8.277], [0.07, 3.557, 4.024], [1.104, 4.548, 6.286], [5.315, 2.698, 4.423], [0.463, 8.208, 0.197], [0.246, 2.123, 6.256], [2.449, 7.367, 4.689], [4.858, 7.731, 5.47], [6.624, 8.838, 1.85], [8.577, 8.843, 11.237], [2.732, 2.192, 9.264], [2.552, 4.191, 11.063], [6.92, 6.182, 2.63], [1.216, 6.222, 1.57], [10.051, 6.926, 1.774], [2.472, 9.976, 6.396], [7.636, 11.156, 3.331], [10.547, 6.6, 10.075], [6.81, 8.997, 4.498], [0.085, 8.529, 5.955], [11.073, 4.304, 0.133], [4.566, 7.34, 2.841], [0.584, 8.794, 8.629], [9.249, 9.181, 3.507], [7.885, 4.085, 4.572], [7.69, 6.602, 9.075], [4.517, 4.602, 6.051], [3.432, 9.484, 3.803], [5.578, 6.945, 0.452], [4.942, 10.6, 10.996]], "Si": [[10.717, 9.898, 3.051], [10.263, 2.443, 7.179], [5.615, 0.686, 11.071], [8.173, 2.106, 0.442], [0.205, 4.894, 7.623], [1.07, 3.241, 5.252], [4.083, 1.553, 8.543], [8.109, 9.982, 4.408], [5.963, 7.358, 2.001], [4.855, 4.006, 7.578], [8.374, 9.665, 7.295], [11.094, 8.069, 7.447], [5.567, 3.173, 0.893], [4.061, 3.042, 5.434], [0.192, 7.494, 1.688], [3.875, 10.089, 7.257], [2.542, 3.829, 9.445], [10.93, 0.347, 0.537], [6.538, 3.135, 9.543], [8.157, 7.168, 7.649], [5.985, 8.871, 5.91], [3.864, 7.942, 4.157]], "Zr": [[10.337, 3.337, 9.98], [6.394, 4.229, 3.193], [10.282, 8.657, 10.171], [4.295, 5.435, 11.211], [1.501, 9.29, 4.682], [9.022, 0.485, 9.758], [0.913, 5.929, 10.895], [8.125, 10.143, 1.371], [8.118, 4.326, 6.584]]}}, "structure_relaxed_by_dft": {"cubic_cell_side_angstrom": 11.345, "positions_angstrom": {"Ba": [[8.291, 5.858, 0.19], [4.978, 0.127, 3.182], [6.183, 8.727, 9.723], [1.901, 3.016, 1.891], [2.626, 9.413, 10.817], [6.753, 1.011, 6.654], [9.574, 1.759, 3.719], [10.305, 6.243, 4.33], [0.936, 0.028, 8.131], [2.93, 6.766, 7.281]], "N": [[10.074, 4.086, 7.641], [7.957, 10.693, 8.52], [10.566, 10.704, 10.421], [3.887, 4.664, 8.747], [4.338, 2.396, 7.052], [5.182, 10.301, 6.263], [9.45, 8.373, 7.924], [7.283, 3.073, 1.631], [8.631, 10.462, 5.844], [5.799, 4.056, 10.753], [4.873, 1.658, 0.88], [9.851, 1.772, 0.322], [8.539, 6.179, 6.336], [7.368, 0.511, 0.174], [5.58, 1.602, 9.447], [10.392, 1.648, 8.661], [6.527, 3.837, 7.933], [0.993, 4.43, 9.023], [7.052, 8.412, 7.121], [0.471, 8.621, 2.898], [10.078, 10.8, 1.754], [4.747, 4.394, 1.797], [8.125, 2.838, 10.154], [2.604, 2.746, 4.718]], "O": [[1.083, 0.682, 0.745], [0.117, 6.496, 7.395], [3.904, 8.87, 8.327], [8.98, 2.238, 6.249], [2.806, 6.762, 10.476], [0.072, 10.807, 4.154], [3.594, 0.044, 8.285], [0.081, 3.538, 4.029], [1.122, 4.547, 6.26], [5.343, 2.677, 4.413], [0.426, 8.142, 0.199], [0.295, 2.107, 6.274], [2.385, 7.384, 4.683], [4.808, 7.713, 5.463], [6.564, 8.87, 1.863], [8.538, 8.752, 11.247], [2.73, 2.207, 9.227], [2.567, 4.191, 11.027], [6.885, 6.203, 2.651], [1.273, 6.204, 1.586], [10.075, 6.818, 1.832], [2.437, 10.022, 6.417], [7.61, 11.144, 3.326], [10.497, 6.507, 10.062], [6.766, 8.972, 4.482], [0.07, 8.557, 5.949], [11.163, 4.22, 0.158], [4.513, 7.345, 2.827], [0.574, 8.756, 8.645], [9.207, 9.152, 3.458], [7.923, 4.051, 4.537], [7.66, 6.581, 9.06], [4.534, 4.598, 6.003], [3.413, 9.5, 3.809], [5.572, 6.968, 0.453], [4.923, 10.592, 10.97]], "Si": [[10.679, 9.871, 3.016], [10.282, 2.427, 7.182], [5.598, 0.698, 11.046], [8.156, 2.111, 0.446], [0.214, 4.896, 7.596], [1.097, 3.216, 5.249], [4.097, 1.568, 8.525], [8.076, 9.943, 4.381], [5.929, 7.374, 2.015], [4.866, 4.015, 7.541], [8.345, 9.64, 7.272], [11.063, 8.074, 7.434], [5.56, 3.182, 0.896], [4.074, 3.028, 5.411], [0.21, 7.45, 1.718], [3.858, 10.089, 7.254], [2.552, 3.846, 9.408], [10.885, 0.338, 0.506], [6.534, 3.156, 9.522], [8.129, 7.138, 7.629], [5.949, 8.844, 5.899], [3.811, 7.94, 4.149]], "Zr": [[10.319, 3.366, 9.968], [6.402, 4.235, 3.204], [10.238, 8.597, 10.157], [4.302, 5.427, 11.222], [1.481, 9.354, 4.694], [8.971, 0.505, 9.714], [0.924, 5.906, 10.896], [8.096, 10.121, 1.349], [8.128, 4.304, 6.555]]}}, "run_times": ["melt and quench on the learned potential PET-MAD-S 1.6 (with VASP's single points, to correct its pressure), 6 runs (99 to 102 atoms): 7,110 to 8,377 s each on 4 vCPUs (AMD EPYC).", "r²SCAN+rVV10 relaxation in VASP, 6 runs (99 to 102 atoms): 477 to 1,434 s each on 16 vCPUs (AMD EPYC, Intel Xeon).", "r²SCAN response to a field in VASP, 4 runs (99 to 102 atoms): 833 to 2,548 s each on 16 vCPUs (AMD EPYC, Intel Xeon).", "r²SCAN+rVV10 force constants in VASP, 4 runs (99 to 102 atoms): 375 to 660 s each on 16 vCPUs (AMD EPYC, Intel Xeon).", "r²SCAN+rVV10 elastic constants in VASP, 6 runs (99 to 102 atoms): 794 to 1,324 s each on 16 vCPUs (AMD EPYC, Intel Xeon).", "HSE06 levels in VASP, 4 runs (99 to 102 atoms): 221 to 475 s each on 16 vCPUs (AMD EPYC, Intel Xeon).", "r²SCAN optical spectrum in VASP, 4 runs (99 to 102 atoms): 635 to 1,166 s each on 16 vCPUs (AMD EPYC)."]}